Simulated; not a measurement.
{"material": "amorphous Sn₅₁Zn₄₉ oxide", "family": "amorphous oxide semiconductors", "design": {"base": "Sn", "second": "Zn", "second_percent": 49, "third": null, "third_percent": 0, "fourth": null, "fourth_percent": 0}, "nominal_atomic_percent": {"O": 60.16, "Sn": 20.32, "Zn": 19.52}, "method": "One cell of this glass, which learned potentials quenched from the melt and DFT then relaxed. One cell's values scatter about the glass's. Springs kept the hot anions from pairing. So fast a quench leaves more disorder than a real glass has, and the composition may really crystallise or unmix. VASP then calculated the cells in r²SCAN+rVV10 at one k-point, without spin. A cell counts as relaxed if no force is over 0.15 eV/Å. A learned potential proposes how the ions follow a strain or a field, and directions in which it slides are pinned. That can leave one cell's modulus a fifth too high. The moduli are Voigt's averages, an upper bound. Neighbours are counted within 1.32 times the cation's usual distance to its three nearest anions, and their means are over the cations. The mean bond length averages each kind of bond's median. The formation energy is from the elements' crystals and molecules, whose runs had their own cutoff and k-meshes, with no correction. The electrons' responses are plain r²SCAN's. The spectrum is of independent electrons on a finer mesh, with the empty bands raised by HSE06's shift. Tauc's line is fitted where α is 30,000 to 200,000 per cm, and no gap is given where it ends well below the cells' lowest transitions. The index is at 633 nm, from ε∞ in a finite field, with that spectrum's dispersion.", "check_against_measurements": {"summary": "Against measurements on dense films and bulk glasses of oxides and oxynitrides, this method's mean error, and its root-mean-square error in a change, were: density 1% low and 5% (45 cases); Young's modulus 18% low and 21% (29 cases); index 1% high and 3% (34 cases); dielectric constant κ 3% low and 37% (76 cases); Tauc gap 13% low and 23% (31 cases, and 1 with no value). Over amorphous materials of all sorts, they were 1% high and 2% for 50 bond lengths, and 1% high and 13% for 53 coordination numbers. No formation energy or thermal conductivity was compared.", "properties": {"density": {"bar": "met", "least_change_taken_as_resolved": "12%"}, "Young's modulus": {"bar": "missed, with an error in a change of 21% (23% among films), against a bar of 11% and 64% for predicting no change", "least_change_taken_as_resolved": "26%"}, "refractive index": {"bar": "missed, with an error in a change of 4.1% among films, against a bar of 3.5% and 19% for predicting no change", "least_change_taken_as_resolved": "7%"}, "dielectric constant κ": {"bar": "missed, with an error in a change of 37% (45% among films), against a bar of 15% and 90% for predicting no change", "least_change_taken_as_resolved": "57%"}, "mean bond length": {"bar": "missed, with an error in a change of 2.7% among films, against a bar of 2% and 22% for predicting no change", "least_change_taken_as_resolved": "4%"}, "mean coordination number": {"bar": "missed, with an error in a change of 13% (15% among films), against a bar of 10% and 69% for predicting no change", "least_change_taken_as_resolved": "17%"}}}, "atoms_in_the_cell": {"O": 59, "Sn": 20, "Zn": 19}, "density_g_per_cm3": 6.203, "youngs_modulus_gpa": 120.668, "mean_coordination": 5.128, "mean_bond_length_angstrom": 2.036, "formation_energy_ev_per_atom": -1.683, "bulk_modulus_gpa": 119.075, "shear_modulus_gpa": 45.326, "failures": [], "structure_from_the_learned_potential": {"cubic_cell_side_angstrom": 10.718, "positions_angstrom": {"O": [[6.618, 1.794, 10.363], [6.345, 0.781, 4.405], [5.989, 5.785, 2.544], [5.647, 3.76, 4.593], [2.744, 4.173, 4.661], [1.784, 0.182, 0.518], [7.727, 0.116, 7.247], [0.163, 3.425, 4.436], [1.139, 6.459, 5.713], [0.759, 1.309, 9.182], [9.614, 7.235, 3.952], [2.8, 1.528, 4.904], [8.818, 10.289, 9.574], [4.608, 10.559, 9.377], [9.335, 5.162, 5.986], [6.577, 3.196, 1.955], [4.951, 9.854, 6.552], [6.182, 7.421, 0.476], [8.996, 2.639, 8.369], [9.305, 10.0, 4.634], [4.397, 0.795, 2.013], [3.563, 3.442, 2.099], [8.747, 6.69, 1.339], [6.71, 8.564, 3.521], [1.736, 9.745, 5.86], [7.523, 7.938, 6.449], [1.473, 8.573, 2.668], [7.788, 2.776, 5.867], [0.817, 5.914, 2.667], [0.951, 3.117, 1.713], [8.831, 4.491, 3.149], [3.176, 1.675, 7.821], [9.437, 1.522, 1.096], [3.89, 9.586, 3.632], [8.974, 7.103, 8.607], [3.24, 7.594, 6.696], [4.241, 7.436, 9.243], [2.32, 4.364, 9.58], [1.244, 6.836, 8.498], [9.272, 9.248, 1.801], [8.769, 1.639, 3.65], [3.89, 4.401, 7.069], [8.263, 4.601, 10.557], [6.511, 10.032, 1.128], [3.043, 6.185, 0.754], [7.035, 4.869, 7.889], [3.468, 8.856, 0.738], [5.405, 6.316, 5.995], [5.74, 2.576, 7.926], [5.284, 4.165, 10.194], [0.838, 3.595, 7.114], [3.52, 2.088, 10.402], [10.222, 9.429, 7.454], [10.122, 1.249, 6.282], [0.428, 7.344, 0.23], [6.42, 8.729, 8.703], [1.065, 0.668, 3.14], [3.803, 6.493, 3.866], [2.044, 9.264, 8.849]], "Sn": [[2.568, 10.174, 2.173], [1.289, 8.313, 7.118], [9.846, 0.71, 8.266], [10.46, 7.67, 2.126], [2.281, 7.62, 10.125], [7.591, 5.026, 1.699], [1.976, 2.664, 3.455], [7.274, 3.376, 9.297], [2.642, 0.424, 9.385], [5.044, 2.401, 0.944], [5.676, 10.277, 3.026], [5.249, 8.98, 10.412], [3.111, 5.885, 5.658], [3.87, 3.326, 8.852], [5.919, 4.071, 6.457], [10.51, 5.489, 4.349], [8.331, 8.92, 8.094], [9.736, 3.251, 6.377], [5.154, 7.98, 7.269], [8.137, 0.743, 5.367]], "Zn": [[0.426, 10.706, 4.962], [7.545, 8.276, 1.62], [2.556, 6.943, 2.522], [1.167, 5.021, 8.21], [8.32, 8.358, 4.735], [7.141, 2.809, 3.786], [5.668, 7.034, 4.041], [9.45, 6.474, 10.263], [3.49, 10.443, 5.432], [5.679, 0.487, 7.801], [9.677, 0.182, 2.634], [9.784, 2.936, 2.519], [4.533, 4.617, 3.278], [2.401, 2.728, 6.334], [2.194, 4.368, 0.812], [4.922, 6.031, 0.057], [8.209, 6.198, 7.104], [7.958, 0.53, 0.337], [0.485, 1.61, 0.414]]}}, "structure_relaxed_by_dft": {"cubic_cell_side_angstrom": 10.687, "positions_angstrom": {"O": [[6.588, 1.774, 10.336], [6.307, 0.777, 4.414], [5.983, 5.778, 2.56], [5.581, 3.719, 4.583], [2.692, 4.168, 4.648], [1.766, 0.176, 0.509], [7.715, 0.122, 7.236], [0.149, 3.398, 4.421], [1.13, 6.456, 5.688], [0.76, 1.31, 9.137], [9.6, 7.217, 3.935], [2.836, 1.524, 4.859], [8.809, 10.254, 9.559], [4.591, 10.52, 9.351], [9.315, 5.155, 5.971], [6.557, 3.198, 1.941], [4.963, 9.823, 6.529], [6.18, 7.385, 0.473], [8.967, 2.63, 8.343], [9.281, 9.972, 4.61], [4.374, 0.798, 2.019], [3.544, 3.438, 2.086], [8.733, 6.671, 1.343], [6.695, 8.549, 3.516], [1.743, 9.725, 5.846], [7.496, 7.925, 6.441], [1.46, 8.562, 2.679], [7.753, 2.783, 5.852], [0.835, 5.887, 2.646], [0.932, 3.115, 1.7], [8.801, 4.48, 3.153], [3.162, 1.659, 7.782], [9.402, 1.533, 1.075], [3.875, 9.534, 3.623], [8.964, 7.08, 8.589], [3.24, 7.58, 6.673], [4.24, 7.402, 9.211], [2.302, 4.356, 9.569], [1.248, 6.814, 8.469], [9.253, 9.234, 1.772], [8.715, 1.633, 3.624], [3.876, 4.401, 7.057], [8.253, 4.582, 10.528], [6.483, 10.005, 1.134], [3.046, 6.18, 0.758], [7.006, 4.853, 7.878], [3.46, 8.836, 0.739], [5.418, 6.285, 5.985], [5.713, 2.561, 7.902], [5.266, 4.143, 10.168], [0.836, 3.578, 7.095], [3.506, 2.067, 10.363], [10.197, 9.4, 7.42], [10.091, 1.246, 6.255], [0.437, 7.31, 0.221], [6.412, 8.711, 8.691], [1.052, 0.672, 3.128], [3.801, 6.477, 3.868], [2.041, 9.234, 8.812]], "Sn": [[2.56, 10.154, 2.165], [1.282, 8.282, 7.084], [9.814, 0.706, 8.234], [10.439, 7.653, 2.108], [2.282, 7.596, 10.089], [7.574, 5.023, 1.699], [1.973, 2.656, 3.431], [7.252, 3.356, 9.273], [2.632, 0.417, 9.352], [5.02, 2.396, 0.939], [5.649, 10.246, 3.031], [5.242, 8.95, 10.389], [3.098, 5.864, 5.65], [3.837, 3.316, 8.824], [5.906, 4.045, 6.436], [10.49, 5.469, 4.327], [8.317, 8.893, 8.082], [9.709, 3.244, 6.35], [5.149, 7.955, 7.254], [8.108, 0.74, 5.349]], "Zn": [[0.428, 10.672, 4.944], [7.528, 8.257, 1.623], [2.57, 6.952, 2.525], [1.144, 5.001, 8.198], [8.305, 8.325, 4.727], [7.099, 2.808, 3.772], [5.669, 7.015, 4.053], [9.425, 6.412, 10.235], [3.496, 10.418, 5.427], [5.675, 0.491, 7.797], [9.656, 0.187, 2.616], [9.748, 2.924, 2.505], [4.512, 4.619, 3.258], [2.389, 2.712, 6.294], [2.145, 4.405, 0.834], [4.911, 5.999, 0.06], [8.182, 6.177, 7.093], [7.933, 0.517, 0.346], [0.482, 1.624, 0.39]]}}, "run_times": ["melt and quench on the learned potential PET-MAD-S 1.6 (with VASP's single points, to correct its pressure), 6 runs (98 to 100 atoms): 1,835 to 3,800 s each on 16 vCPUs (AMD EPYC, Intel Xeon).", "r²SCAN+rVV10 relaxation in VASP, 6 runs (98 to 100 atoms): 614 to 2,102 s each on 16 vCPUs (AMD EPYC, Intel Xeon).", "r²SCAN response to a field in VASP, 4 runs (98 to 100 atoms): 1,314 to 4,742 s each on 16 vCPUs (AMD EPYC, Intel Xeon).", "r²SCAN+rVV10 force constants in VASP, 4 runs (98 to 100 atoms): 1,503 to 3,059 s each on 16 vCPUs (AMD EPYC, Intel Xeon).", "r²SCAN+rVV10 elastic constants in VASP, 6 runs (98 to 100 atoms): 2,232 to 4,929 s each on 16 vCPUs (AMD EPYC, Intel Xeon).", "HSE06 levels in VASP, 4 runs (98 to 100 atoms): 208 to 422 s each on 16 vCPUs (AMD EPYC, Intel Xeon).", "r²SCAN optical spectrum in VASP, 4 runs (98 to 100 atoms): 1,428 to 1,969 s each on 16 vCPUs (AMD EPYC, Intel Xeon)."]}